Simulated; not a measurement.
{"formula": "K2PbO2", "space_group": "P-1", "property": "surface energy and band edges", "of": {"face": "(0 1 0)", "termination": "Pb, with K at 0.09 Å beneath it as cut"}, "method": {"name": "r²SCAN on a slab, with HSE06 for the band edges that are marked so", "program": "dft", "known_error": "In our tests on ten faces, ionisation energies were on average 0.4 eV off in HSE06 and 0.8 in r²SCAN, and up to 1.1 and 1.7 too low (MgO), and seven faces' affinities 0.3 and 0.4 eV off on average, and up to 0.9 and 1.2; the surface energy is untested."}, "notes": ["The cut breaks 2.9 K–O (2.73 Å) and 2.9 Pb–O (2.27 Å) bonds per nm², for the two new faces together.", "The slab is bare and stoichiometric. A learned potential (PET-OMat) chose its cut and starting positions, from which r²SCAN relaxed it, with its middle held. A reconstruction may have been missed.", "The remaining notes are on the crystal's structure and ground state.", "The gap in r²SCAN is typically 20 to 30% too narrow, by our tests."], "structure": {"cell": {"a": 7.316, "b": 7.525, "c": 9.96, "alpha": 84.86, "beta": 70.05, "gamma": 61.23}, "sites": [["K", "2i", 0.0669, 0.452, 0.1681], ["K", "2i", 0.0793, 0.9269, 0.1736], ["K", "2i", 0.2342, 0.2736, 0.4949], ["K", "2i", 0.3956, 0.568, 0.8617], ["Pb", "2i", 0.2975, 0.7163, 0.475], ["Pb", "2i", 0.3992, 0.0598, 0.8668], ["O", "2i", 0.0568, 0.2176, 0.9857], ["O", "2i", 0.191, 0.5984, 0.3489], ["O", "2i", 0.3369, 0.4801, 0.6306], ["O", "2i", 0.4983, 0.7992, 0.0072]], "relaxed_in": "r²SCAN", "starting_structure": "a calculated one from the Materials Project", "slab": {"atoms": 60, "thickness_A": 19.7, "surface_cell": {"a": 7.32, "b": 9.96, "gamma": 110.0}}}, "values": {"surface_energy_J_per_m2": 0.26, "ionisation_energy_eV": 3.64, "electron_affinity_eV": 1.42, "ionisation_energy_hse06_eV": 3.95, "electron_affinity_hse06_eV": 1.22, "gap_at_face_eV": 2.22, "tensile_surface_stress_averaged_over_directions_N_per_m": 0.2, "outer_atoms_move_out_from_slab_middle_A": {"Pb": -0.3}}, "ground_state": {"method": "r²SCAN", "program": "dft", "energy_above_hull_meV_per_atom": 0, "magnetic_order": "none"}, "notes_on_the_results": {"notes": ["The values leave out spin–orbit coupling, which takes the crystal's gap from 2.22 to 2.19 eV, and can move both band edges."]}, "run_times": {"this_property": ["The learned potential PET-OMat, first guess at the structure, which DFT may not use (20 atoms): 11 s on 4 vCPUs (AMD EPYC).", "The learned potential PET-OMat, screening and relaxations of candidate slabs, 3 runs (at most 128 atoms): from 87 s (1 face) to 8.7 min (17 faces) on 16 vCPUs (AMD EPYC), summing to 12 min.", "r²SCAN relaxation in a fixed cell, 6 runs (cell with vacuum): from 34 s (40 atoms, 6 k-points, 7 steps) to 45 s (60 atoms, 6 k-points, 6 steps) on 16 vCPUs (AMD EPYC), summing to 4.1 min.", "r²SCAN single point, 10 runs: from 9 s (20 atoms, 36 k-points) to 28 s (60 atoms, 6 k-points, cell with vacuum) on 16 vCPUs (AMD EPYC), summing to 3.0 min.", "r²SCAN single point, 2 runs (20 atoms): 18 s (3×3×3 k-mesh) and 19 s (30 k-points) on 4 vCPUs (AMD EPYC).", "r²SCAN single point with band energies, 3 runs (60 atoms, cell with vacuum): from 50 s (9 k-points, bands at 20 k-points) to 51 s (9 k-points, bands at 17 k-points) on 16 vCPUs (AMD EPYC), summing to 2.5 min.", "r²SCAN single point with band energies, 2 runs (20 atoms, bands at 1 k-point): 14 s (18 k-points) and 19 s (24 k-points) on 4 vCPUs (AMD EPYC).", "HSE06 single point with band energies (20 atoms, 24 k-points, bands at 1 k-point): 18 s on 32 vCPUs (AMD EPYC).", "HSE06 single point, 3 runs (40 atoms, 4 k-points, cell with vacuum): 48 to 57 s each on 16 vCPUs (AMD EPYC), summing to 2.6 min.", "Together these used 6.9 vCPU-hours.", "These runs were for 3 cuts of its faces together."]}}